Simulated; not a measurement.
{"material": "amorphous SiO₂/largely crystalline HfO₂ with an oxide layer of 75% Ba and 25% Po", "family": "dipole layers between amorphous silica and largely crystalline hafnia", "design": {"dopant": "Ba", "codopant": "Po", "share": 25}, "added_cations_1e14_per_cm2": {"Ba": 5.44, "Po": 1.81}, "method": "Learned potentials made this structure. NEP89 quenched the two films, and PET-MAD relaxed them, and then, with every mass set to 25 u, melted the middle of the stack at 5000 K, held it at 3200 K for 4.5 ps, cooled it to 1400 K in 9 ps and then to 100 K, and relaxed it. r²SCAN at 500 eV (PAW, Γ point, dipole correction) then relaxed it for up to 12 steps, towards 0.12 eV/Å. Atoms tagged 0 stayed where the potentials put them, and those tagged 2 moved as one body. The undoped stacks' and crystalline oxides' values were calculated beforehand in the DFT code, with the same PAW files. A threshold shift is the vacuum step of a blank, which is the same stack with a layer of HfO₂, less this stack's.", "check_against_measurements": "This method missed its check: for six elements, differences between mean shifts were 0.32 V off, where 0.25 was allowed and predicting no change gives 0.44. That supports a large change's direction, and not its size. The other quantities are unchecked. No measured shift was compared for Ba. No measured shift was compared for Po.", "limits": "There is no silicon channel, gate metal or fixed charge, and the layer was put at the interface by hand. The potentials have no explicit long-range electrostatics. PET-MAD's energies favour large dipoles more than r²SCAN's do, so it probably exaggerates differences between layers. The slab's free faces can set its gap. The melt's height is fixed by an assumed volume for each oxide, which the added thickness mostly repeats.", "note": "This is one small glass. Its step scatters from glass to glass by 0.6 to 1.2 V, depending on the layer, so only the mean of many is a prediction. A state's shares are as the DFT code divides it among the atoms, and another division would give other shares.", "zero_of_the_shifts": "The blank only adds HfO₂ to HfO₂, which should shift nothing, yet its vacuum step lies 0.26 ± 0.05 V from that of the stack with no layer, for an unknown cause. So the zero of these shifts is unsure by about that much, and those from the blank were mostly more negative than the measured ones.", "threshold_shift_of_all_cells_V": {"mean": -1.208, "standard_error": 0.083, "cells": 128, "mean_from_the_stack_with_no_layer": -0.944}, "r2SCAN": {"vacuum_step_hafnia_less_silica_eV": 0.447, "slab_gap_eV": 3.709, "highest_filled_state_shares": {"Si": 0.0, "O": 0.95, "Hf": 0.04, "Ba": 0.0, "Po": 0.0}, "lowest_empty_state_shares": {"Si": 0.36, "O": 0.61, "Hf": 0.0, "Ba": 0.03, "Po": 0.0}, "threshold_shift_V": -1.068, "largest_force_left_eV_per_angstrom": 0.117, "dopants": {"Ba": {"effective_coordination_number": 6.47, "oxygen_bond_angstrom": 2.748, "share_of_its_oxygens_on_Si": 0.76, "share_of_its_oxygens_on_Hf": 0.35}, "Po": {"effective_coordination_number": 4.13, "oxygen_bond_angstrom": 2.125, "share_of_its_oxygens_on_Si": 0.4, "share_of_its_oxygens_on_Hf": 0.7}}, "Si_O_Si_bridges": 42, "oxygens_on_one_Si": 14, "O_O_bonds": 0}, "structure_from_the_learned_potentials": {"cell_angstrom": [10.5, 10.5, 30.0], "elements": "Si O O Si Si O O O O Si O O O Si O Si O Si O O O O Si O Si Si Si Si O O Si O O O Si Si Si Si O O O O Si O O O Si O O O O O O O O Si O O O O O O O O O Si O Si O Si O Si O O O Hf O O Hf O Hf Hf Hf O O Hf Hf O Hf O O O Hf O Hf O O O O O Hf Hf O O Hf O Hf O O O O O O Hf Hf O O Hf O O O O O Hf O Hf O O O Hf O Hf O O O Hf Hf O O Hf O O O O Ba Po O Ba O O O O Ba O O Ba Ba Ba O O Po O", "tags": "011110101110101011011100011100110011010010000101001111111101111000100001212211212121211222211211112122212211112111122122121122222212211212112121111111111111111111", "positions_angstrom": [[6.169, 8.598, 8.647], [2.534, 8.779, 15.351], [9.94, 3.266, 9.76], [9.234, 0.555, 11.86], [9.244, 2.933, 13.439], [3.147, 6.063, 6.888], [1.838, 7.697, 11.591], [7.966, 6.501, 6.145], [5.469, 8.156, 10.035], [6.424, 10.022, 15.925], [9.336, 3.984, 12.143], [3.481, 0.656, 8.308], [8.674, 3.9, 14.605], [1.668, 5.991, 7.578], [5.901, 7.874, 12.67], [1.436, 3.488, 6.279], [0.322, 0.701, 12.259], [1.571, 10.101, 15.575], [7.749, 8.847, 8.839], [1.986, 0.672, 14.386], [4.956, 1.288, 10.338], [8.353, 1.76, 12.718], [9.06, 3.06, 6.625], [9.16, 4.525, 7.269], [2.323, 1.757, 8.495], [0.127, 3.957, 11.113], [4.68, 4.913, 12.433], [1.029, 6.987, 10.448], [2.502, 4.258, 5.266], [5.231, 5.897, 5.488], [8.693, 7.732, 9.646], [5.819, 4.525, 13.455], [0.892, 1.212, 9.017], [1.892, 6.64, 9.058], [6.132, 7.257, 11.258], [1.464, 1.851, 13.12], [6.396, 6.218, 6.632], [2.233, 4.8, 14.142], [6.425, 4.864, 7.569], [9.197, 1.808, 7.658], [5.012, 9.774, 15.138], [5.918, 7.503, 7.488], [6.14, 3.351, 6.992], [2.119, 2.193, 6.943], [5.834, 2.175, 8.062], [2.896, 2.747, 9.641], [3.899, 4.96, 5.915], [3.245, 5.459, 12.99], [10.445, 3.09, 5.684], [4.702, 3.563, 6.243], [10.222, 4.849, 16.511], [0.029, 9.768, 15.641], [0.456, 5.491, 10.808], [1.255, 3.085, 11.813], [5.344, 5.788, 11.179], [3.678, 2.211, 10.979], [4.463, 3.48, 11.588], [8.968, 0.951, 10.232], [7.493, 2.953, 6.11], [8.951, 6.498, 14.756], [7.677, 6.92, 10.678], [10.151, 7.976, 10.326], [7.148, 0.92, 15.771], [9.209, 6.753, 8.476], [0.376, 6.528, 6.658], [5.028, 0.92, 8.726], [8.576, 9.66, 12.101], [9.854, 1.72, 9.14], [5.696, 10.062, 8.226], [9.309, 6.097, 7.028], [1.32, 4.409, 7.639], [9.743, 5.119, 14.97], [7.333, 10.128, 22.916], [7.234, 8.626, 19.04], [2.079, 2.393, 24.682], [5.583, 3.764, 23.207], [7.562, 0.618, 20.12], [8.092, 5.7, 20.052], [3.835, 6.348, 24.309], [0.144, 0.687, 19.779], [2.083, 3.763, 23.209], [3.944, 9.05, 16.895], [9.082, 9.015, 23.209], [2.481, 1.645, 19.612], [5.585, 5.203, 24.733], [7.295, 2.505, 20.534], [0.427, 7.55, 20.461], [7.331, 7.603, 22.725], [0.335, 6.35, 24.309], [0.33, 7.602, 22.725], [9.082, 7.644, 24.682], [2.961, 7.529, 17.937], [1.858, 10.238, 19.288], [5.584, 10.453, 24.732], [5.575, 2.93, 17.729], [1.999, 9.095, 21.029], [9.083, 8.322, 21.055], [4.241, 3.913, 18.866], [2.08, 7.643, 24.684], [10.404, 3.384, 18.753], [2.082, 9.014, 23.211], [7.334, 6.349, 24.309], [3.827, 7.602, 22.726], [3.881, 9.464, 19.174], [0.333, 1.1, 24.307], [0.333, 10.127, 22.919], [0.435, 2.538, 20.424], [5.045, 6.572, 19.664], [2.063, 3.637, 21.122], [7.506, 3.245, 18.615], [0.329, 2.351, 22.723], [5.589, 8.802, 21.11], [10.415, 6.244, 18.926], [8.934, 4.816, 18.478], [7.333, 7.406, 20.555], [9.083, 10.453, 24.733], [3.826, 2.351, 22.723], [4.255, 5.812, 17.962], [0.334, 4.879, 22.92], [2.083, 10.452, 24.733], [2.186, 10.497, 17.127], [5.58, 2.394, 24.678], [2.159, 6.566, 20.652], [3.694, 7.747, 20.56], [2.086, 5.201, 24.734], [3.833, 1.1, 24.307], [9.08, 2.394, 24.678], [3.833, 4.878, 22.919], [5.58, 7.644, 24.681], [9.083, 3.765, 23.207], [2.275, 5.136, 18.071], [7.334, 1.101, 24.306], [3.832, 10.127, 22.919], [9.095, 3.268, 21.077], [5.654, 3.575, 21.163], [5.582, 9.015, 23.208], [3.829, 2.845, 20.511], [7.328, 2.354, 22.722], [4.364, 2.108, 16.527], [5.936, 10.093, 19.508], [9.084, 5.203, 24.733], [5.318, 1.637, 19.494], [7.334, 4.88, 22.917], [7.416, 8.706, 15.832], [10.14, 8.325, 13.371], [6.847, 6.637, 15.683], [5.725, 10.065, 17.463], [3.626, 9.002, 12.857], [2.61, 5.382, 15.598], [7.888, 6.105, 17.283], [0.6, 8.708, 18.81], [2.462, 3.173, 14.042], [1.857, 2.838, 16.829], [0.118, 2.396, 14.049], [5.101, 7.362, 16.747], [9.072, 10.139, 17.812], [7.16, 3.797, 10.677], [5.209, 2.086, 14.244], [5.578, 4.736, 16.83], [0.605, 5.209, 13.999], [1.184, 6.548, 17.192], [2.965, 1.335, 12.14]]}, "structure_after_r2SCAN": {"cell_angstrom": [10.5, 10.5, 30.0], "elements": "Si O O Si Si O O O O Si O O O Si O Si O Si O O O O Si O Si Si Si Si O O Si O O O Si Si Si Si O O O O Si O O O Si O O O O O O O O Si O O O O O O O O O Si O Si O Si O Si O O O Hf O O Hf O Hf Hf Hf O O Hf Hf O Hf O O O Hf O Hf O O O O O Hf Hf O O Hf O Hf O O O O O O Hf Hf O O Hf O O O O O Hf O Hf O O O Hf O Hf O O O Hf Hf O O Hf O O O O Ba Po O Ba O O O O Ba O O Ba Ba Ba O O Po O", "tags": "011110101110101011011100011100110011010010000101001111111101111000100001212211212121211222211211112122212211112111122122121122222212211212112121111111111111111111", "positions_angstrom": [[6.169, 8.598, 8.647], [2.606, 8.731, 15.114], [9.944, 3.269, 9.728], [9.23, 0.527, 11.8], [9.287, 2.871, 13.402], [3.147, 6.063, 6.888], [1.836, 7.663, 11.584], [7.966, 6.501, 6.145], [5.486, 8.169, 10.047], [6.55, 9.928, 15.635], [9.379, 3.944, 12.122], [3.481, 0.656, 8.308], [8.751, 3.845, 14.567], [1.668, 5.991, 7.578], [5.921, 7.722, 12.665], [1.436, 3.488, 6.279], [0.322, 0.694, 12.148], [1.66, 10.05, 15.389], [7.749, 8.847, 8.839], [2.041, 0.635, 14.214], [4.969, 1.283, 10.324], [8.371, 1.729, 12.668], [9.06, 3.06, 6.625], [9.16, 4.525, 7.269], [2.323, 1.757, 8.495], [0.145, 3.957, 11.075], [4.754, 4.902, 12.322], [1.02, 6.983, 10.431], [2.502, 4.258, 5.266], [5.231, 5.897, 5.488], [8.705, 7.746, 9.639], [5.973, 4.505, 13.25], [0.892, 1.212, 9.017], [1.892, 6.64, 9.058], [6.159, 7.203, 11.215], [1.514, 1.83, 13.015], [6.396, 6.218, 6.632], [2.338, 4.76, 14.034], [6.425, 4.864, 7.569], [9.197, 1.808, 7.658], [5.117, 9.716, 14.874], [5.918, 7.503, 7.488], [6.14, 3.351, 6.992], [2.119, 2.193, 6.943], [5.834, 2.175, 8.062], [2.939, 2.786, 9.574], [3.899, 4.96, 5.915], [3.336, 5.444, 12.886], [10.445, 3.09, 5.684], [4.702, 3.563, 6.243], [10.347, 4.846, 16.352], [0.119, 9.722, 15.478], [0.41, 5.499, 10.76], [1.296, 3.078, 11.717], [5.363, 5.758, 11.029], [3.688, 2.224, 10.918], [4.495, 3.462, 11.526], [8.933, 0.951, 10.19], [7.493, 2.953, 6.11], [9.033, 6.425, 14.526], [7.701, 6.902, 10.648], [10.174, 8.002, 10.289], [7.29, 0.812, 15.433], [9.209, 6.753, 8.476], [0.376, 6.528, 6.658], [5.028, 0.92, 8.726], [8.569, 9.63, 12.015], [9.854, 1.72, 9.14], [5.696, 10.062, 8.226], [9.309, 6.097, 7.028], [1.32, 4.409, 7.639], [9.846, 5.082, 14.826], [7.417, 10.052, 22.629], [7.301, 8.535, 18.756], [2.163, 2.316, 24.394], [5.667, 3.688, 22.919], [7.646, 0.542, 19.841], [8.098, 5.605, 19.8], [3.919, 6.271, 24.022], [0.235, 0.596, 19.5], [2.166, 3.686, 22.921], [4.061, 8.985, 16.641], [9.166, 8.938, 22.922], [2.566, 1.572, 19.342], [5.669, 5.126, 24.445], [7.372, 2.428, 20.268], [0.521, 7.496, 20.237], [7.415, 7.526, 22.438], [0.419, 6.273, 24.022], [0.414, 7.525, 22.437], [9.166, 7.567, 24.395], [3.057, 7.477, 17.661], [1.954, 10.175, 19.027], [5.668, 10.376, 24.444], [5.67, 2.876, 17.48], [2.098, 9.035, 20.746], [9.165, 8.264, 20.759], [4.281, 3.829, 18.554], [2.164, 7.566, 24.397], [10.494, 3.301, 18.494], [2.166, 8.937, 22.923], [7.418, 6.273, 24.021], [3.911, 7.525, 22.438], [3.988, 9.407, 18.876], [0.417, 1.023, 24.019], [0.416, 10.05, 22.631], [0.522, 2.454, 20.158], [5.086, 6.478, 19.339], [2.144, 3.568, 20.835], [7.594, 3.157, 18.334], [0.413, 2.274, 22.435], [5.674, 8.72, 20.817], [10.449, 6.186, 18.748], [8.996, 4.734, 18.255], [7.421, 7.342, 20.29], [9.166, 10.376, 24.445], [3.91, 2.274, 22.436], [4.289, 5.728, 17.628], [0.418, 4.802, 22.632], [2.167, 10.375, 24.446], [2.301, 10.448, 16.897], [5.664, 2.318, 24.39], [2.244, 6.511, 20.392], [3.79, 7.664, 20.266], [2.169, 5.125, 24.447], [3.917, 1.024, 24.02], [9.164, 2.318, 24.391], [3.917, 4.801, 22.632], [5.664, 7.567, 24.393], [9.167, 3.688, 22.919], [2.307, 5.109, 17.927], [7.417, 1.024, 24.018], [3.916, 10.05, 22.632], [9.175, 3.203, 20.774], [5.733, 3.516, 20.868], [5.666, 8.938, 22.921], [3.91, 2.787, 20.238], [7.412, 2.277, 22.435], [4.503, 2.0, 16.268], [6.028, 10.02, 19.226], [9.168, 5.126, 24.445], [5.402, 1.569, 19.229], [7.418, 4.803, 22.629], [7.518, 8.597, 15.545], [10.188, 8.31, 13.302], [6.93, 6.545, 15.44], [5.868, 9.994, 17.176], [3.689, 9.011, 12.687], [2.755, 5.337, 15.472], [7.974, 6.007, 17.029], [0.732, 8.598, 18.517], [2.535, 3.134, 13.902], [1.988, 2.806, 16.679], [0.181, 2.349, 13.971], [5.191, 7.29, 16.456], [9.143, 10.033, 17.625], [7.209, 3.769, 10.681], [5.341, 1.98, 14.025], [5.659, 4.655, 16.534], [0.718, 5.16, 13.875], [1.227, 6.532, 17.084], [2.957, 1.307, 12.016]]}, "run_times": ["melt and quench of 2 cells with the learned potential PET-MAD, 64 runs (162 atoms): 1,970 to 12,846 s each on 4 vCPUs (AMD EPYC, Intel Xeon).", "r²SCAN relaxation, 128 runs (162 atoms): 371 to 2,532 s each on 16 vCPUs (AMD EPYC, Intel Xeon).", "HSE06 single point, 4 runs (162 atoms): 584 to 1,464 s each on 16 vCPUs (AMD EPYC, Intel Xeon)."]}